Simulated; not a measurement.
{"step": "SiH2I2* → SiHI2* + H*", "covered_by": "Cl*, 10 in the cell, or 8.1 a nm²", "face": "tetragonal MoSi₂(112)", "about": "Part of a network of reactions for the thermal atomic layer deposition of MoSi2 on itself. The slab was cut from the crystal at rev-vdW-DF2's lattice (a = 3.215, c = 7.867 Å), and is 8.3 Å thick, with its lowest 57% of atoms held and Si outermost. In rev-vdW-DF2 it had the lowest surface energy of 19 endings of 9 low-index faces that aren't polar, each in its smallest cell, at chemical potentials midway between those of the film's equilibria with its two neighbouring solids. In rev-vdW-DF2's tests of this slab with Cl, CO and an adatom, a finer k-mesh than the energies' moved an energy of adsorption by up to 0.02 eV (1.8%), a wider cell (where the site was the same) by 0.03 eV (2.3%), and more held layers by 0.09 eV (7.4%), where the percentages are of those energies' mean size. Its outer atoms shift off their symmetric places, in patterns that lie within 0.02 eV a cell of one another. The film is taken to be this form of the crystal, though it may grow in another, or be amorphous.", "method": "Plane-wave PAW DFT in our DFT code. rev-vdW-DF2 made the structures and vibrations, from starts that learned potentials proposed, and r²SCAN+rVV10, optB88-vdW and RPBE are single points on those structures. optB88-vdW is close kin to rev-vdW-DF2, so their agreement shows little. RPBE has no dispersion, so it binds large fragments too weakly, to the slab and to each other. A star marks what is adsorbed. Energies are electronic, with no zero-point energy unless they say so. PET-MAD ran with D3 dispersion. The slab is Mo24Si60, with its lowest 48 atoms held, in a cell of 1.24 nm² by 27.5 Å, with a dipole correction. Its k-mesh is 2×2 shifted for structures and 3×3 for energies, which are extrapolated from a Gaussian smearing of 0.2 eV. Each energy had a search for lower electronic states. rev-vdW-DF2's also tested for a magnet, and the other methods have spin only where it found one. In a bond or a structure the slab's atoms are marked (s) and the layer's (l), and z is from the slab's highest atom under the layer alone. Atoms count as bonded within 1.22 times the sum of their covalent radii plus 0.1 Å, and hollows of different stacking aren't told apart. Wavenumbers are with the slab held still, so by the reduced mass the stretch of a bond to one of its atoms is too low, by up to about half where that atom is much the lighter. The layer is held still too, so the stretch of a heavy atom's bond to one of its light atoms can be several times too low. The layer's copies are spectators, and whatever the equation names is added to them. Every structure has that same count, which stay whole on the slab but are arranged anew, and its energy is taken against the layer alone, as its own search arranged it, which needn't be the lowest way. What is added can squeeze the spectators into the rest of a small cell, which can cost more than on a wide face at this coverage. Only a metal atom that is added, bare or in a complex, may bond to spectators, and not if one of its ligands is their like. Any other bond to one counts as another species, and so as another step. Whether such a layer would form, or last at a process's temperature, isn't tested here. Each reactant and product is at its lowest found, in a cell of its own with the whole layer. But SiH2I2* was sought by landing the free molecule, so a lower form may lie behind a barrier. A path may pass through such a form, and the values still count from the given one.", "the_layer_alone_in_rev-vdW-DF2": {"copies_by_their_bonds": {"Cl to 1 Si": 7, "Cl to 1 Mo and 1 Si": 3}, "it_rebuilds_the_face": "It moves atoms of the slab by up to about 1.3 Å."}, "search": "The learned potential PET-MAD began 18 scans and 40 guesses with the bonds half made, tried tops in 112 further arrangements of the spectators, and refined the lowest. A further search put DFT's top on the clean face among the spectators. DFT tried only the lowest few paths, and a lower one may exist. Moves between sites, of the spectators too, are taken to be faster than the step.", "known_errors": ["Against 15 barriers of small molecules on Ru, Rh, Ir and NiAl, derived from measurements (three are those of functionals that match molecular beams, one of them RPBE), the mean absolute error was 0.41 eV (46% of the mean size) in rev-vdW-DF2, 0.50 (55%) in r²SCAN+rVV10, 0.35 (39%) in optB88-vdW and 0.16 (18%) in RPBE. On average rev-vdW-DF2 put the 7 from the gas 0.56 eV (77%) too low, the 5 splittings on the surface 0.29 eV (31%) too low and the 3 recombinations 0.28 eV (22%) too high. In rev-vdW-DF2, 29 differences between them of over 0.2 eV (0.87 on average) were 58% off, and 86% had the right sign. So rev-vdW-DF2 missed our pass mark (0.2 eV and 25%, with differences under 50% off and 85% right in sign). RPBE met it. Trends between faces are barely tested. No measured case had a halogen, a precursor or a large ligand, or was on Mo or a silicide.", "That check is of clean faces. Among spectators only two values were checked, water's binding among O on Ru and CO's barrier to burning among O on Rh (with 0.44 of a layer, against the measured 0.5), and the mean absolute error was 0.18 eV (20% of the mean size) in rev-vdW-DF2, 0.33 (37%) in r²SCAN+rVV10, 0.18 (21%) in optB88-vdW and 0.27 (30%) in RPBE. These are too few for a pass.", "A lower arrangement may exist. A fragment that is no step's reactant has seldom had such a start.", "Of 161 random states and tops on covered faces, a search twice as long from another seed found one lower by over 0.1 eV for 29 (18%), by 1.12 eV at most, and only a higher one for 25. It found one for 1 of the 2 that had none.", "In 14 random cases with no spin in the narrower cells, VASP's r²SCAN+rVV10 gave the saddles' heights over their two ends within 0.008 eV of this program's on average (1.0% of their mean size), and 0.04 eV at worst."], "outcome": "The top is a saddle that was converged on DFT's forces, with a negative curvature along its mode. DFT relaxations from its two sides gave the structures before and after it. Those could stop at 0.05 eV/Å, so either may be a shelf and no true minimum.", "top_above_the_reactants_eV": {"covered": {"rev-vdW-DF2": 2.15, "r²SCAN+rVV10": 2.38, "optB88-vdW": 2.39, "RPBE": 3.04, "range": "0.89 eV, 36% of their mean size (0.24 eV without RPBE)"}, "clean": {"rev-vdW-DF2": 0.23, "r²SCAN+rVV10": 0.29, "optB88-vdW": 0.26, "RPBE": 0.32}}, "top_above_the_free_molecule_eV": {"covered": {"rev-vdW-DF2": 1.68, "r²SCAN+rVV10": 1.9, "optB88-vdW": 1.76, "RPBE": 3.33, "range": "1.65 eV, 76% of their mean size (0.22 eV without RPBE)", "signs": "agree"}, "clean": {"rev-vdW-DF2": -0.41, "r²SCAN+rVV10": -0.35, "optB88-vdW": -0.45, "RPBE": 0.49}}, "top_above_the_products_eV": {"covered": {"r²SCAN+rVV10": 1.73, "optB88-vdW": 1.65, "RPBE": 1.62}, "clean": {"rev-vdW-DF2": 1.45, "r²SCAN+rVV10": 1.66, "optB88-vdW": 1.49, "RPBE": 1.51}}, "reaction_energy_eV": {"covered": {"r²SCAN+rVV10": 0.65, "optB88-vdW": 0.75, "RPBE": 1.42, "signs": "agree"}, "clean": {"rev-vdW-DF2": -1.22, "r²SCAN+rVV10": -1.36, "optB88-vdW": -1.23, "RPBE": -1.18}}, "rise_of_the_top_from_the_clean_face_eV": {"rev-vdW-DF2": 2.08, "r²SCAN+rVV10": 2.25, "optB88-vdW": 2.21, "RPBE": 2.84, "range": "0.76 eV, 32% of their mean size (0.17 eV without RPBE)", "signs": "agree"}, "rates": {"about": "By transition-state theory, at kT/h over the highest in free energy of the top and the two sides, with no tunnelling, diffusion or count of equivalent paths. Where two fragments meet, a constant is per site, and is to be multiplied by both coverages. The adsorbate's atoms vibrate harmonically on a rigid slab, with imaginary modes and those under 50 cm⁻¹ raised to that, which understates the entropy of what is loosely bound. They leave out the layer's own vibrations and the entropy of its arrangements.", "°C": [200, 300, 400], "forward": {"rev-vdW-DF2_zero_point_change_to_the_top_eV": -0.07, "rev-vdW-DF2_prefactor_over_the_top_at_300_°C_per_s": "9.7e+11", "log10_rate_constant_per_s": {"rev-vdW-DF2": [-10.2, -6.3, -3.6], "r²SCAN+rVV10": [-12.7, -8.4, -5.3], "optB88-vdW": [-12.8, -8.5, -5.4], "RPBE": [-19.7, -14.1, -10.2], "range": [9.5, 7.8, 6.6], "range_without_RPBE": [2.6, 2.2, 1.8]}}, "backward": {"rev-vdW-DF2_zero_point_change_to_the_top_eV": -0.03, "rev-vdW-DF2_prefactor_over_the_top_at_300_°C_per_s": "2.8e+12", "log10_rate_constant_per_s": {"rev-vdW-DF2": [-3.8, -0.9, 1.1], "r²SCAN+rVV10": [-5.7, -2.5, -0.2], "optB88-vdW": [-4.8, -1.8, 0.4], "RPBE": [-4.4, -1.5, 0.6], "range": [1.9, 1.6, 1.3], "range_without_RPBE": [1.9, 1.6, 1.3]}}, "from_the_gas": {"about": "Of an ideal gas that is trapped at every collision, and then either leaves or takes this step, on 15 sites a nm². It assumes a free way to where the path begins, which may be a ready hole in the layer, so the real chance may be orders of magnitude lower.", "collisions_per_site_and_s_at_10_Pa": [4800.0, 4400.0, 4000.0], "log10_chance_per_collision_if_the_way_in_is_free": {"rev-vdW-DF2": [-22.8, -19.6, -17.3], "r²SCAN+rVV10": [-25.2, -21.5, -19.0], "optB88-vdW": [-23.7, -20.3, -17.9], "RPBE": [-40.5, -34.2, -29.7], "range": [17.7, 14.6, 12.4], "range_without_RPBE": [2.4, 1.9, 1.7]}}}, "in_rev-vdW-DF2": {"apart": {"SiH2I2*": "it lies clear of the slab", "H*": "H to 1 Mo and 1 Si", "SiHI2*": "Si to 1 Si"}, "along_the_path": {"before": {"eV_against_the_top_on_the_structures_mesh": -1.22, "parting_Si2–H4_Å": 1.49, "bonded": "I to 1 Si"}, "top": {"eV_against_the_top_on_the_structures_mesh": 0.0, "parting_Si2–H4_Å": 1.71, "bonded": "Si to 1 Si; H to 1 Si"}, "after": {"eV_against_the_top_on_the_structures_mesh": -0.56, "parting_Si2–H4_Å": 3.07, "bonded": "Si to 1 Si; H to 1 Si"}}, "at_the_top": {"bonds_to_the_slab_Å": {"Si2–Si(s)": [2.65], "H4–Si(s)": [1.78]}, "own_bonds_Å": {"I1–Si2": 2.57, "Si2–H3": 1.48, "Si2–H4": 1.71, "Si2–I5": 2.52}, "bader_charge_e": -0.19, "bader_charges_e": {"I1": -0.35, "Si2": 1.71, "H4": -0.55, "I5": -0.41}, "work_function_eV": {"the_layer_alone": 5.7, "with_it": 5.79}, "wavenumbers_cm-1": "53i 26 34 44 54 95 161 268 283 550 673 717 939 1065 2226", "to_the_nearest_spectators_Å": ["Si2–Cl(l) 3.32", "Si2–Cl(l) 3.44", "I5–Cl(l) 3.53"], "structure_Å": "I1 0.00 0.00 2.58; Si2 1.04 -2.24 1.87; H3 2.42 -2.21 2.38; H4 1.09 -3.51 0.72; I5 -0.09 -3.68 3.59; Si(s) 1.21 -1.11 -0.52; Si(s) 1.46 -3.43 -1.02; Cl(l) -1.71 -3.30 0.33; Cl(l) 4.04 -0.69 1.23; Cl(l) 0.28 -6.33 1.28"}}, "notes": ["The two faces' tops are bound in unlike ways, so their difference includes a change of path.", "In RPBE the reactant lies above the free molecule at this structure, so barriers and rates from that state mean little there."], "doubts": ["Some of these results are doubtful; see the notes after them."], "notes_on_the_results": {"doubts": ["SiH2I2*, with the layer, moves an atom of the slab by about 1.36 Å, so it doesn't simply lie on the face as that was cut.", "H*, with the layer, moves an atom of the slab by about 1.33 Å, so it doesn't simply lie on the face as that was cut.", "SiHI2*, with the layer, moves an atom of the slab by about 1.76 Å, so it doesn't simply lie on the face as that was cut.", "In rev-vdW-DF2 1 of 5 starts of SiHI2* on the clean face didn't stay as they were. The lowest of those became SiHI* + I*, 0.23 eV below the given state, which may be short-lived.", "The top, with the layer, moves an atom of the slab by about 1.4 Å, so it doesn't simply lie on the face as that was cut."]}, "run_times": ["a search for a fragment's layers with the learned potential PET-MAD (102 atoms): 1,778 s on 16 vCPUs (AMD EPYC).", "anneals by molecular dynamics, and relaxations with a learned potential, and not DFT (94 atoms): 93 s on one shared H100.", "relaxations with a learned potential, and not DFT (94 atoms): 1 s on one shared H100.", "rev-vdW-DF2 relaxation of a slab in our DFT code, 5 runs (94 atoms): 45 to 122 s each on 16 vCPUs (AMD EPYC, Intel Xeon).", "rev-vdW-DF2 single point on a slab in our DFT code, with a search for lower electronic states, 4 runs (94 to 99 atoms): 84 to 547 s each on 16 vCPUs (AMD EPYC, Intel Xeon).", "a search for a fragment's poses with the learned potential PET-MAD (89 atoms): 543 s on 16 vCPUs (AMD EPYC).", "a search for a step's saddles with the learned potential PET-MAD, 3 runs (89 to 99 atoms): 835 to 2,985 s each on 16 vCPUs (AMD EPYC, Intel Xeon).", "a search for a fragment's poses among spectators with the learned potential PET-MAD (99 atoms): 657 s on 16 vCPUs (Intel Xeon).", "rev-vdW-DF2 search for a saddle and its ends in our DFT code, with the learned potential PET-MAD choosing the steps (99 atoms): 1,144 s on 16 vCPUs (AMD EPYC).", "r²SCAN+rVV10 single point on a slab in our DFT code, with a search for lower electronic states, 2 runs (94 to 99 atoms): 120 to 399 s each on 16 vCPUs (AMD EPYC, Intel Xeon).", "optB88-vdW single point on a slab in our DFT code, with a search for lower electronic states, 2 runs (94 to 99 atoms): 60 to 101 s each on 16 vCPUs (Intel Xeon).", "RPBE single point on a slab in our DFT code, with a search for lower electronic states, 2 runs (94 to 99 atoms): 41 to 42 s each on 16 vCPUs (AMD EPYC).", "rev-vdW-DF2 force constants of an adsorbate by finite differences in our DFT code (99 atoms): 415 s on 16 vCPUs (AMD EPYC)."]}